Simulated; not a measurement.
{"formula": "C8H8N6NiS2", "space_group": "P2_1/c", "property": "band gap", "method": {"name": "HSE06, without phonons or spin–orbit coupling", "program": "dft", "known_error": "In our tests on 44 magnetic insulators of 3d metals, HSE06 missed the measured gap, mostly an edge of absorption, by 0.7 eV on average, and was usually too wide."}, "notes": ["The least direct gap is taken within one spin.", "HSE06's band edges were sought on its k-mesh, at points where the ground state's bands lie at or near their edges, and where its own levels pointed to a narrower gap. So a place that symmetry doesn't fix is usually taken from those bands, and is only rough.", "HSE06 can open a false gap in a magnetic chalcogenide, pnictide or intermetallic compound of V, Cr, Fe, Co or Ni that is really a metal, or make a real gap far too wide: in one of our tests three times the measured one.", "Excitations within a partly filled d shell can absorb light far below this gap.", "Coordinates of k are in the reciprocal axes of the conventional cell.", "The remaining notes are on the crystal's structure and ground state.", "r²SCAN+rVV10 can choose the wrong magnetic order, or give one to a crystal that really has none."], "caution": "The crystal's structure or ground state is in some doubt; see the notes after the results.", "values": {"band_gap_eV": 3.98, "gap_type": "between opposite spins", "valence_top_at": "Γ", "conduction_bottom_at": "zone-boundary point k = (0, 0.5, 0.5)", "least_direct_gap_eV": 4.19, "least_direct_gap_at": "near k = (0.33, 0.25, −0.17)"}, "structure": {"cell": {"a": 7.588, "b": 5.501, "c": 13.771, "beta": 108.01}, "sites": [["Ni", "2a", 0, 0, 0], ["C", "4e", 0.0646, 0.0151, 0.4001], ["C", "4e", 0.3482, 0.7111, 0.1281], ["C", "4e", 0.4158, 0.0703, 0.0873], ["C", "4e", 0.4633, 0.2672, 0.8345], ["N", "4e", 0.0827, 0.2078, 0.4379], ["N", "4e", 0.2738, 0.5772, 0.579], ["N", "4e", 0.4241, 0.0384, 0.861], ["H", "4e", 0.2631, 0.5587, 0.1337], ["H", "4e", 0.2962, 0.5369, 0.3477], ["H", "4e", 0.3566, 0.1104, 0.2916], ["H", "4e", 0.4071, 0.251, 0.056], ["S", "4e", 0.026, 0.7467, 0.3469]], "relaxed_in": "r²SCAN+rVV10", "starting_structure": "a measured one from the Crystallography Open Database"}, "ground_state": {"method": "r²SCAN+rVV10", "program": "dft", "energy_above_hull_meV_per_atom": 195, "band_gap_eV": 2.16, "magnetic_order": "ferromagnetic", "kind_of_order_is_decided_in_this_method": false}, "notes_on_the_results": {"notes": ["The valence top is in the majority spin, and the conduction bottom in the other.", "The remaining notes are on the crystal's structure and ground state.", "Its volume ends 5% smaller than in the measured structure from which it began. The calculation leaves out thermal and zero-point expansion.", "The magnetic order is undecided, since the lowest states are too close to rank with confidence."]}, "run_times": {"this_property": ["HSE06 single point with band energies (50 atoms, 12 k-points, bands at 6 k-points, spin-polarised): 95 s on 16 vCPUs (AMD EPYC)."]}}